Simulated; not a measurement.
{"formula": "LaRhSi2", "space_group": "R-3m", "property": "orbital make-up of the electronic states", "method": {"name": "r²SCAN, with Löwdin's projections of the states", "program": "our DFT code", "known_error": "In our tests on 61 crystals, our DFT code and VASP agreed within 0.05 eV on a centre and 1 point on a share nine times in ten, but another choice of orbitals often changes a share by 10 to 60% of itself, and typically moves a centre by 0.1 eV, or by 0.3 for an early metal's d and 0.7 for a metal's p."}, "notes": ["Our DFT code projects the states on free atoms' orbitals, made orthogonal by Löwdin's method, and our own script averages over energy, so counts and shares are approximate.", "A shell's centre is the mean energy of the middle 80% of its filled states, over all its element's atoms, and its marks are the means around their 10% and 90% points. Its count includes its share of the bonds, so a formally empty shell has one too.", "Energies are from the Fermi level, and states are counted down to −12 eV, or −17 for La 5d and Si 3p. A shell may have gaps between its marks, so its centre is a mean and needn't be a level. Weight in a distant band can pull a mark far out, and the centre too.", "Densities of states are of both spins, and are converged to about 5%, except beside narrow peaks and in dips. Those at the Fermi level are averaged over about 0.1 eV, so beside a steep edge they take in its tail.", "The rest of the states lies in shells that aren't named, such as most elements' outer s, or in no orbital, as between the atoms. Most metals' empty p shells aren't projected on, so their neighbours' counts and shares take in part of that weight.", "The d shell of La is wide enough to take in part of the neighbours' states, so its weight in the filled states and at the Fermi level can be too high.", "The f shell of La is empty in the free atom, so its count is mixed in from other states, and its weight in the filled states and at the Fermi level depends much on the projection."], "caution": "The crystal's structure or ground state is in some doubt; see the notes after the results.", "structure": {"cell": {"a": 4.095, "c": 16.015}, "sites": [["La", "3a", 0, 0, 0], ["Rh", "3b", 0, 0, 0.5], ["Si", "6c", 0, 0, 0.206]], "relaxed_in": "r²SCAN", "starting_structure": "a calculated one from the Alexandria database"}, "values": {"filled_shells": {"La 5d": {"electrons_per_atom": 2.2, "centre_eV": -2.32, "lower_mark_eV": -7.5, "upper_mark_eV": -0.4}, "La 4f": {"electrons_per_atom": 0.2, "centre_eV": -1.74, "lower_mark_eV": -5.5, "upper_mark_eV": -0.3}, "Rh 4d": {"electrons_per_atom": 8.4, "centre_eV": -3.15, "lower_mark_eV": -5.8, "upper_mark_eV": -1.3}, "Si 3p": {"electrons_per_atom": 2.7, "centre_eV": -3.48, "lower_mark_eV": -7.8, "upper_mark_eV": -0.7}}, "states_at_the_fermi_level_per_eV_per_atom": 0.4, "mean_states_per_eV_per_atom_in_ranges_from_the_fermi_level": {"−1.5 to 0 eV": 0.62, "−0.3 to 0 eV": 0.38, "0 to 0.3 eV": 0.4, "0 to 1.5 eV": 0.34}, "shares_at_the_fermi_level_percent": {"Si 3p": 36, "La 5d": 30, "Rh 4d": 21, "La 4f": 5, "the rest": 8}, "states_at_the_fermi_level_per_eV_per_atom_of_its_element": {"La 5d": 0.48, "La 4f": 0.081, "Rh 4d": 0.34, "Si 3p": 0.28}}, "ground_state": {"method": "r²SCAN", "program": "our DFT code", "energy_above_hull_meV_per_atom": 25, "magnetic_order": "none"}, "notes_on_the_results": {"notes": ["Within 1.5 eV of the Fermi level the density of states, per eV and atom and averaged over about 0.1 eV, is highest (0.82) at −1.05 eV. It stays above half of that from −1.63 to −0.23 eV, which reaches beyond those 1.5 eV. Within 1.5 eV of the Fermi level it is lowest (0.14) at +1.30 eV.", "The remaining notes are on the crystal's structure and ground state.", "The crystal's relaxation began in space group C2/m with 4 atoms in the primitive cell, and ended within 0.03 Å of the higher symmetry of space group R-3m.", "Another structure of this formula, one built by analogy with a form of PrRhSi₂, in space group Cmcm, lies 20 meV per atom below the crystal."]}, "run_times": {"this_property": ["Our DFT code, r²SCAN single point with density of states (4 atoms, 11×11×11 k-mesh, 20×20×20 k-mesh for the density of states): 29 s on 16 vCPUs (Intel Xeon)."]}}